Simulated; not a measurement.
{"formula": "MgSe", "space_group": "R3m", "property": "effective masses", "method": {"name": "r²SCAN+rVV10 without spin–orbit coupling or phonons, as the bare bands' conductivity masses, averaged over each edge's carriers at 300 K", "program": "The DFT code and BoltzTraP2 26.3.1", "known_error": "In our tests against HSE06 with spin–orbit coupling, r²SCAN's mean masses were 8% off for the electrons of 12 semiconductors and 13% off for the holes of nine, which were mostly too light."}, "notes": ["A carrier's mass is the harmonic mean over directions.", "The distance to the next band is the least at one k-point, among the states within 0.1 eV of the edge.", "The remaining notes are on the crystal's structure and ground state.", "The gap in r²SCAN+rVV10 is typically 20 to 30% too narrow, by our tests."], "structure": {"cell": {"a": 4.202, "c": 30.66}, "sites": [["Mg", "3a", 0, 0, 0], ["Mg", "3a", 0, 0, 0.2218], ["Mg", "3a", 0, 0, 0.4443], ["Se", "3a", 0, 0, 0.0838], ["Se", "3a", 0, 0, 0.3058], ["Se", "3a", 0, 0, 0.5281]], "relaxed_in": "r²SCAN+rVV10", "starting_structure": "a calculated one from the Alexandria database"}, "values": {"electron_mass_mₑ": 0.22, "electron_masses_by_direction_mₑ": {"in the ab plane": 0.22, "along c": 0.22}, "electron_density_of_states_mass_mₑ": 0.22, "effective_density_of_conduction_states_at_300_K_per_cm3": 2.5e+18, "conduction_bottom_at": "Γ", "distance_to_the_next_conduction_band_eV": 1.36, "hole_mass_mₑ": 1.6, "hole_masses_by_direction_mₑ": {"in the ab plane": 2.4, "along c": 0.92}, "hole_density_of_states_mass_mₑ": 2.3, "effective_density_of_valence_states_at_300_K_per_cm3": 8.9e+19, "valence_top_at": "Γ", "distance_to_the_next_valence_band_eV": 0.0}, "ground_state": {"method": "r²SCAN+rVV10", "program": "dft", "energy_above_hull_meV_per_atom": 20, "magnetic_order": "none"}, "notes_on_the_results": {"notes": ["The remaining notes are on the crystal's structure and ground state.", "The crystal lies 20 meV per atom above another structure of this formula, a measured one (COD 9008673) in space group Fm-3m."]}, "run_times": {"this_property": ["r²SCAN+rVV10 single point with band energies, 3 runs (6 atoms, 100 k-points): from 8 s (bands at 41 k-points) to 15 s (bands at 138 k-points) on 4 vCPUs (AMD EPYC), summing to 33 s.", "r²SCAN+rVV10 single point with band energies, 3 runs (6 atoms, 100 k-points): from 8 s to 10 s (both of those: bands at 320 k-points) on 16 vCPUs (AMD EPYC), summing to 28 s.", "BoltzTraP2, band interpolation and Boltzmann transport (6 atoms, 8 bands, 407 irreducible k-points): 23 s on 4 vCPUs (Intel Xeon).", "Together these used 11 vCPU-minutes."]}}